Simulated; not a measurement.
{"formula": "MnCO3", "space_group": "R-3c", "property": "magnetic ground state among collinear orders", "method": {"name": "r²SCAN+U (U = 1.7 eV on Mn)", "program": "dft", "known_error": "On oxides and halides with a U in our tests, it told rightly whether a magnet has a net moment or is an antiferromagnet in 158 of 184, missed measured ordered moments by 0.3 μB on average, and gave an order to 10 of 11 that really have none. Its competing phases and elements may have used any of our builds. Put on one zero, their energies agreed within 0.13 meV per atom in nine of ten, but about one magnetic run in fifty ended in another state."}, "notes": ["The moments are spins alone, and a site's is that within a sphere whose radius is about 0.4 of its atom's shortest bond.", "In our tests on oxides of divalent Mn or Ni, the gap in r²SCAN with a U was mostly too narrow, by up to 1.8 eV."], "caution": "Some of these results are doubtful; see the notes after them.", "structure": {"cell": {"a": 4.784, "c": 15.609}, "sites": [["Mn", "6b", 0, 0, 0], ["C", "6a", 0, 0, 0.25], ["O", "18e", 0.2688, 0, 0.25]], "relaxed_in": "r²SCAN+U (U = 1.7 eV on Mn)", "starting_structure": "a calculated one from the Materials Project"}, "values": {"magnetic_order": "antiferromagnetic", "kind_of_order_is_decided_in_this_method": true, "net_moment_μB_per_formula_unit": 0.0, "site_moments_μB": {"Mn": [4.31, -4.31]}, "list_of_orders": [{"order": "the ground state's order (spins opposed in all of the Mn–Mn pairs at 3.80 Å and none at 4.79 Å)", "energy_meV_per_magnetic_atom": -11.1}, {"order": "spins opposed in 2/3 of the Mn–Mn pairs at 3.80 Å and 2/3 at 4.79 Å", "energy_meV_per_magnetic_atom": -7.5}, {"order": "spins opposed in half of the Mn–Mn pairs at 3.80 Å and 2/3 at 4.79 Å", "energy_meV_per_magnetic_atom": -6.7}, {"order": "spins opposed in 1/3 of the Mn–Mn pairs at 3.80 Å and 2/3 at 4.79 Å", "energy_meV_per_magnetic_atom": -5.7}, {"order": "parallel spins", "energy_meV_per_magnetic_atom": 0}]}, "measured": ["The measured magnetic order is antiferromagnetic, slightly canted, at low temperature (quoted by Kikkawa et al., arXiv:2107.08161, 2021).", "A real order can be non-collinear, or repeat over a longer distance than any of the few arrangements that are calculated."], "ground_state": {"method": "r²SCAN+U", "program": "dft", "energy_above_hull_meV_per_atom": 0}, "notes_on_the_results": {"notes": ["By their coarse meshes of k-points, the list's energies can be several meV off.", "The crystal's relaxation began in space group Cc with 10 atoms in the primitive cell, and ended within 0.03 Å of the higher symmetry of space group R-3c.", "Spins are opposed in all of the Mn–Mn pairs at 3.79 Å and in none at 4.78 Å. The spins form alternating (001) layers, 2.6 Å apart.", "This is the lowest state found from 11 collinear starts. The list's distances and energies, per Mn, are from rougher runs with fewer k-points, on the structure relaxed from parallel spins. With the two compared states relaxed and with the full k-points, this state lies 11.2 meV per Mn below parallel spins. The list leaves out further states, from −5.6 up."]}}